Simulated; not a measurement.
{"formula": "BaAu4Al8Si", "space_group": "I4/mmm", "property": "optical response and colour of a metal", "method": {"name": "r²SCAN", "program": "dft", "known_error": "In our tests on 21 metals, its reflectance near 633 nm missed the measured one by 4 percentage points in the median, but by 19 to 28 in copper, TiN and AuAl₂, and in an earlier test by 38 in VN."}, "notes": ["The spectrum is that of independent particles, without local fields or spin–orbit coupling. The free electrons' damping isn't calculated, but taken as 0.1 eV. The transitions between bands are smeared by 0.1 eV, and their lifetimes, which would smooth peaks and dips, are left out.", "A reflectance is a flat surface's at normal incidence, and the colour is that of its mirror reflection in daylight. They and ε are means over polarisations. The film is free-standing and has that mean ε, and the sunlight is AM1.5G. The sphere is far smaller than the wavelength, and a value for a range is a mean over photon energy. The dip is the lowest clear local minimum from 390 to 750 nm, and its place is only rough.", "r²SCAN puts the filled d bands of Au too high, so any transitions from them begin too low, in a true metal by some tenths of an eV.", "The lowest plasmon is taken as the first energy at which ε₁ rises through zero with an ε₂ under 2, or under 5 if that zero is sharp. The strongest peak of energy loss can lie far higher. Over 8 eV ε₁ often grazes zero, so the plasmon can be many eV wide, and another zero could have counted. Its energy hasn't been tested against measurement."], "structure": {"cell": {"a": 6.118, "c": 28.884}, "sites": [["Ba", "4d", 0, 0.5, 0.25], ["Au", "2a", 0, 0, 0], ["Au", "2b", 0, 0, 0.5], ["Au", "4e", 0, 0, 0.2027], ["Au", "8g", 0, 0.5, 0.1024], ["Al", "16m", 0.2489, 0.2489, 0.4489], ["Al", "16m", 0.2491, 0.2491, 0.3478], ["Si", "4e", 0, 0, 0.2964]], "relaxed_in": "r²SCAN", "starting_structure": "a guess, made by putting other elements into another crystal's structure, and relaxing or resizing it with learned potentials"}, "values": {"unscreened_plasma_energy_of_free_electrons_eV": 4.04, "least_unscreened_plasma_energy_over_polarisations_eV": 2.35, "polarisation_of_plasmon_and_onset": "across c", "lowest_plasmon_eV": 14.34, "interband_onset_eV": null, "reflectance_percent": {"450 nm": 43, "550 nm": 38, "633 nm": 40, "650 nm": 41}, "permittivity_at_633_nm": {"ε1": -0.05, "ε2": 8.5}, "dip_in_reflectance": {"wavelength_nm": 580, "reflectance_percent": 37}, "interband_ε2": {"0.5 eV": 110, "0.75 eV": 60, "1 eV": 30, "1.25 eV": 15, "1.5 eV": 10, "2 eV": 8.4, "3 eV": 15, "5 eV": 6.8}, "plasmonic_quality_−ε1/ε2_at_633_nm": 0.01, "colour_CIELAB": {"L*": 68, "a*": 1, "b*": -5, "C*": 5}, "sunlight_absorbed_by_an_opaque_piece_percent": 40, "daylight_through_a_10_nm_film_percent": 40, "width_of_hyperbolic_range_eV": 0.0, "absorption_of_a_small_sphere_in_water_um2_per_um3": {"400 to 700 nm": 17, "700 to 1350 nm": 7.7}, "mean_interband_ε2_from_800_to_2500_nm": 39}, "ground_state": {"method": "r²SCAN", "program": "dft", "energy_above_hull_meV_per_atom": 0, "magnetic_order": "none"}, "notes_on_the_results": {"notes": ["The free electrons' plasma energy is 4.04 eV (4.7 across c and 2.4 along c). The plasmon is given for light polarised across c, where the crystal conducts best. That polarisation's ε₁ first rises through zero at 2.02 eV, but with an ε₂ of 9.3 that is too damped to count as a plasmon. The lowest zero that is sharp, or has little loss, is the plasmon at 14.34 eV.", "Up to 8 eV, the mean ε₂ of the transitions between bands has a local peak of 20 at 3.4 eV. For light polarised across c, the ε₂ of the transitions between bands is already over 1 at 0.3 eV, the lowest energy that is looked at, so no onset is given. A clear window, in which it stays under 1 just above the plasmon, is looked for only where the plasmon lies under 5 eV.", "At 633 nm, by axis, ε is −1.1 + 9.3i across c and 2.0 + 7.1i along c. Depending on the polarisation, it reflects 44% across c and 32% along c, a contrast of 12 points.", "Between 0.5 and 5 eV, a small sphere of it in water absorbs with its most prominent peak at 1.80 eV, where its cross-section for each volume is 24 μm² per μm³ and ε is −1.5 + 6.6i for the polarisation that absorbs most. By 5 eV that cross-section has risen further, to 73. The sphere's plasmon needs ε₁ near −3.5 and a small ε₂.", "From 0.3 eV, the lowest energy that is looked at, to 0.59 eV, ε₁ is negative for one polarisation and positive for another, and that is the widest of several such stretches. But to count as hyperbolic it has to be larger in size than ε₂ in both, and no such range is 0.05 eV wide. Within that stretch it comes nearest at 0.33 eV, where ε is −226 + 238i across c and 57 + 142i along c."]}, "run_times": {"this_property": ["r²SCAN single point with independent-particle optics (28 atoms, 100 k-points, 50-point k-mesh for the optics, 282 bands, k·p interpolation between the k-points): 44 s on 16 vCPUs (AMD EPYC)."]}}